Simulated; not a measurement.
{"formula": "Ti10Si3As3", "space_group": "P-62m", "property": "Bader charges", "method": {"name": "r²SCAN, with Bader's analysis of the density", "program": "our DFT code", "known_error": "In our tests on over 100 crystals, our DFT code's and VASP's mean charges of an element differed by 0.01 e in the median, and by about 0.3 e at most, in perchlorates, where our DFT code's match a calculation with all the electrons."}, "notes": ["Sites are numbered by element in the order of the structure's list, and are given only where an element's atoms differ by 0.05 e or more.", "A Bader charge is not an oxidation state: in a salt it's usually smaller, and in an alloy it also counts how the atoms share the space.", "Our own script averages the atoms' charges, and gives any maximum of the density on a bond between two like atoms of a non-metal or metalloid to those atoms.", "Electrons between the atoms, as in an electride, count as an atom's unless the density has a maximum there."], "structure": {"cell": {"a": 7.476, "c": 5.133}, "sites": [["Ti", "3f", 0.2544, 0, 0], ["Ti", "3g", 0.7485, 0, 0.5], ["Ti", "4h", "1/3", "2/3", 0.2463], ["Si", "3f", 0.6143, 0, 0], ["As", "3g", 0.39, 0, 0.5]], "relaxed_in": "r²SCAN", "starting_structure": "a calculated one from the Alexandria database"}, "values": {"mean_charges_e": {"Ti": 1.12, "Si": -1.92, "As": -1.8}, "charges_of_unlike_sites_e": {"Ti1": 1.17, "Ti2": 1.11, "Ti3": 1.08}, "mean_basin_volumes_Å3": {"Ti": 11.6, "Si": 22.1, "As": 22.2}}, "ground_state": {"method": "r²SCAN", "program": "our DFT code", "energy_above_hull_meV_per_atom": 15, "magnetic_order": "none"}, "run_times": {"this_property": ["Our DFT code, r²SCAN single point with Bader charges (16 atoms, 490 k-points): 66 s on 4 vCPUs (AMD EPYC)."]}}